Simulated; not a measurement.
{"formula": "AgNb3O8", "space_group": "Ibam", "property": "point defect", "of": {"defect": "Co on Nb's site", "site": ["Nb", "8j", 0.245, 0.2338, 0]}, "method": {"name": "DD-RSH-CAM supercell at one k-point, with the atoms held where r²SCAN left them after a search in PBEsol, and corrected for its size", "program": "VASP 6.6.1, with our DFT code for the band gap and the permittivities, and pydefect 0.10.1 for the correction", "known_error": "Only four levels of V to Ni in semiconductors were checked, which were 0.5 eV from measured ones on average and up to 1.2."}, "notes": ["VASP then ran DD-RSH-CAM on four of the defect's structures and on the perfect cell, with the atoms held. Those are the states that were stable in r²SCAN or might become so, and the hybrid hasn't tested any other charge. The valence-band top is the perfect cell's highest level, moved by r²SCAN's step from its k-point to the true top, and the gap of 3.8 eV is DD-RSH-CAM's by our DFT code. DD-RSH-CAM's share of exact exchange falls from 100% at short range to 15% at long range, which is the inverse of the crystal's electronic permittivity, and is half way between at 0.3 Å. Where a band edge is made of d levels whose shell isn't full, DD-RSH-CAM's gap can be far too wide: by 1 to 3 eV in the monoxides from MnO to NiO (Liu et al., 2020, J. Phys.: Condens. Matter 32, 015502). In our tests it is 0.7 eV too wide in TiO₂, whose shell is empty, and in LiCoO₂, whose cobalt has no moment, it is 6.5 eV where HSE06 gives 4.2.", "Only the nearest neighbours are listed, so longer bonds may be left out.", "The remaining notes are on the crystal's structure and ground state.", "The measured crystal that matches it was made under high pressure, and may be only metastable at normal pressure.", "A real form can lie above another if it is made at high pressure or temperature. DFT can also misrank two forms, as r²SCAN puts rutile above anatase, and hcp Co above bcc.", "r²SCAN puts Cu's and Ag's filled d levels too high, so such a compound's gap is typically 0.8 to 1.5 eV too narrow, and can close."], "caution": "Some of these results are doubtful; see the notes after them.", "values": {"host_band_gap_eV": 3.77, "stable_charges": [0, -1, -2, -3], "further_charges_may_be_stable": true, "transition_levels": [{"charges": "0/-1", "above_valence_band_eV": 0.21, "below_conduction_band_eV": 3.56}, {"charges": "-1/-2", "above_valence_band_eV": 0.86, "below_conduction_band_eV": 2.91}, {"charges": "-2/-3", "above_valence_band_eV": 2.25, "below_conduction_band_eV": 1.51}]}, "structure": {"cell": {"a": 7.399, "b": 10.355, "c": 7.049}, "sites": [["Ag", "4a", 0, 0, 0.25], ["Nb", "4b", 0.5, 0, 0.25], ["Nb", "8j", 0.245, 0.2338, 0], ["O", "8j", 0.0125, 0.1682, 0], ["O", "8j", 0.1094, 0.5746, 0], ["O", "16k", 0.1925, 0.3581, 0.1994]], "relaxed_in": "r²SCAN", "starting_structure": "a measured one from the Crystallography Open Database"}, "ground_state": {"method": "r²SCAN", "program": "our DFT code", "energy_above_hull_meV_per_atom": 9, "magnetic_order": "none"}, "notes_on_the_results": {"notes": ["Charges from 0 to −4 were calculated, in a supercell of 96 atoms whose images lie 10.2 Å apart. There, at one k-point, VASP relaxed 25 defect structures with PBEsol, and then, with r²SCAN, the best at each charge that the defect held. A relaxation stops, often at its first step in the second functional, once it is predicted to gain under 4 meV more in the first or 8 meV in the second, and that gain is counted. One that runs out of steps may have up to 50 meV left. The size correction (after Kumagai and Oba) uses a static permittivity of 24 to 75 by axis. Of two sites it is on the one that is lowest at a charge of −2, by 0.83 eV in PBEsol. Its other charges were started only there, and on another site its levels may differ.", "As the Fermi level rises through the gap, the defect's charge goes from 0 to −1, then −2, then −3. (0/−1) lies 0.21 eV above the valence-band top and 3.56 eV below the conduction-band bottom. (−1/−2) lies 0.86 eV above the valence-band top and 2.91 eV below the conduction-band bottom. (−2/−3) lies 2.25 eV above the valence-band top and 1.51 eV below the conduction-band bottom. No positive state was found to be stable in the gap.", "Counting from the valence-band top, the study from r²SCAN's energies, in HSE06's gap of 3.0 eV, has (0/−1) at 0.85 eV; (−1/−2) at 1.17 eV; (−2/−3) at 1.94 eV. That puts (0/−1) 2.19 eV, (−1/−2) 1.86 eV and (−2/−3) 1.10 eV below HSE06's conduction-band bottom.", "At a charge of −2, with four unpaired electrons and 85% of the atoms' spin on one Co, it has 5 O at 1.86 to 2.26 Å, where Nb had 5 O at 1.85 to 2.22 Å. At a charge of −3, with three unpaired electrons and 94% of the atoms' spin on one Co, it has 5 O at 1.93 to 2.32 Å, where Nb had 5 O at 1.85 to 2.22 Å. At a charge of −1, with five unpaired electrons and 68% of the atoms' spin on one Co, it has 4 O at 1.82 to 1.87 Å, where Nb had 5 O at 1.85 to 2.22 Å. At a charge of 0, with four unpaired electrons and 59% of the atoms' spin on one Co, it has 5 O at 1.76 to 1.98 Å, where Nb had 5 O at 1.85 to 2.22 Å.", "At a charge of 0, DD-RSH-CAM leaves a force of 3.9 eV/Å, net of any in the perfect cell, on an atom, so that state might gain up to some tenths of an eV by relaxing.", "Where Co has a partly filled d or f shell, its levels are less sure, since its structures and spins are r²SCAN's, and a hybrid too can misplace such a shell. No run was made at a positive charge, since the search stops where PBEsol shows no level of the defect's own for more holes, so such a state isn't ruled out.", "The remaining notes are on the crystal's structure and ground state.", "The crystal lies 9 meV per atom above another structure of this formula, one built by analogy with a form of AgTa₃O₈, in space group P2_1/c."]}, "run_times": {"this_property": ["Our DFT code, r²SCAN DFPT permittivity and Born charges with their ground state (24 atoms, 72 k-points, 192-point k-mesh for the field's response in a reduced basis): 5.2 min on 16 vCPUs (Intel Xeon).", "Our DFT code, RPA@r²SCAN dielectric matrix at one q-point with its ground state (24 atoms, 4 k-points, 1,127 empty bands, 150 eV screening cutoff): 1.9 min on 16 vCPUs (Intel Xeon).", "Our DFT code, DD-RSH-CAM single point (24 atoms, 45 k-points): 74 s on 16 vCPUs (AMD EPYC).", "Our DFT code, DD-RSH-CAM's screened stand-in single point with band energies (24 atoms, 45 k-points, bands at 2 k-points): 89 s on 16 vCPUs (AMD EPYC).", "Our DFT code, r²SCAN single point (24 atoms, 45 k-points): 9 s on 4 vCPUs (Intel Xeon).", "Our DFT code, HSE06 single point with band energies (24 atoms, 45 k-points, bands at 2 k-points): 2.2 min on 16 vCPUs (Intel Xeon).", "Our DFT code, r²SCAN single point with band energies (24 atoms, 4×4×4 k-mesh, bands at 4 k-points): 19 s on 4 vCPUs (Intel Xeon).", "Our DFT code, r²SCAN DFPT Γ-point phonons, permittivity and Born charges with their ground state (24 atoms, 72 k-points, 192-point k-mesh for the field's response in a reduced basis): 39 min on 16 vCPUs (Intel Xeon).", "pydefect, finite-size charge corrections, 30 runs: 2 to 4 s each on 4 vCPUs (AMD EPYC), summing to 1.7 min.", "Its runs, timed or not, include those on the perfect crystal, and the semilocal search for the defect's structures."]}}